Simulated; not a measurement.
{"formula": "ZrZn22", "space_group": "Fd-3m", "property": "electric field gradients and quadrupole couplings", "method": {"name": "r²SCAN", "program": "dft", "known_error": "In our tests on 74 crystals, 83 quadrupole couplings of various elements lay typically 10% from the measured ones, and within 25% four times in five, though small ones can be far off."}, "notes": ["The gradients are for atoms at rest. Vzz is the tensor's principal value of largest size. A coupling is the size of eQVzz/h, for the isotope's tabulated quadrupole moment Q (Stone, IAEA, INDC(NDS)-0833, 2021). A site's number counts its element's sites in the structure's order."], "caution": "Some of these results are doubtful; see the notes after them.", "values": {"sites": {"Zr": {"Vzz_1e21_V_per_m2": 0.0}, "Zn1": {"Vzz_1e21_V_per_m2": -6.38, "asymmetry": 0.0, "Vzz_axis": "along ⟨111⟩ (towards a neighbouring Zr)", "isotope": "67Zn", "quadrupole_coupling_size_MHz": 18.8, "highest_NQR_line_MHz": 5.64}, "Zn2": {"Vzz_1e21_V_per_m2": -3.84, "asymmetry": 0.0, "Vzz_axis": "along ⟨111⟩", "isotope": "67Zn", "quadrupole_coupling_size_MHz": 11.3, "highest_NQR_line_MHz": 3.4}, "Zn3": {"Vzz_1e21_V_per_m2": 1.85, "asymmetry": 0.89, "Vzz_axis": "along ⟨110⟩", "isotope": "67Zn", "quadrupole_coupling_size_MHz": 5.46, "highest_NQR_line_MHz": 1.47}, "Zn4": {"Vzz_1e21_V_per_m2": 3.3, "asymmetry": 0.58, "Vzz_axis": "along ⟨110⟩", "isotope": "67Zn", "quadrupole_coupling_size_MHz": 9.75, "highest_NQR_line_MHz": 2.76}}}, "structure": {"origin_choice": 2, "cell": {"a": 13.916}, "sites": [["Zr", "8a", 0.125, 0.125, 0.125], ["Zn", "16c", 0, 0, 0], ["Zn", "16d", 0.5, 0.5, 0.5], ["Zn", "48f", 0.4856, 0.125, 0.125], ["Zn", "96g", 0.0616, 0.0616, 0.3194]], "relaxed_in": "r²SCAN", "starting_structure": "a measured one from the Crystallography Open Database"}, "ground_state": {"method": "r²SCAN", "program": "dft", "energy_above_hull_meV_per_atom": 7, "magnetic_order": "none"}, "notes_on_the_results": {"notes": ["Where the asymmetry is near 1, Vzz's sign and axis say little."]}, "run_times": {"this_property": ["r²SCAN single point with electric field gradients, 2 runs (46 atoms): 24 s (5×5×5 k-mesh) and 32 s (6×6×6 k-mesh) on 16 vCPUs (AMD EPYC)."]}}